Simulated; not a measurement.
{"formula": "La6CuZn5", "space_group": "Immm", "property": "magnetic ground state among collinear orders", "method": {"name": "r²SCAN", "program": "dft", "known_error": "On metals with no moment on V to Ni or in an f shell in our tests, it told rightly whether a magnet has a net moment or is an antiferromagnet in 4 of 7, gave moments to 7 of 18 that have no magnetic order, and made weak magnets' moments several times too large. Its competing phases and elements may have used any of our builds. Put on one zero, their energies agreed within 0.13 meV per atom in nine of ten, but about one magnetic run in fifty ended in another state."}, "structure": {"cell": {"a": 5.278, "b": 7.492, "c": 15.831}, "sites": [["La", "4g", 0, 0.2436, 0], ["La", "8l", 0, 0.2543, 0.3365], ["Cu", "2b", 0, 0.5, 0.5], ["Zn", "2c", 0.5, 0.5, 0], ["Zn", "4i", 0, 0, 0.1749], ["Zn", "4j", 0.5, 0, 0.3316]], "relaxed_in": "r²SCAN", "starting_structure": "a calculated one from the Alexandria database"}, "values": {"magnetic_order": "none", "kind_of_order_is_decided_in_this_method": true, "net_moment_μB_per_formula_unit": 0.0}, "ground_state": {"method": "r²SCAN", "program": "dft", "energy_above_hull_meV_per_atom": 12}, "notes_on_the_results": {"notes": ["No lower state came from starting with parallel or opposed spins."]}}